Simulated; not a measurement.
{"series": "Zr(cyclo[CCHCHCHCH])(Cp)* → Zr(Cp)* + cyclo[CCHCHCHCH]* (Cp is cyclopentadienyl, C5H5), on the clean faces of conductors", "what_changes": "the face", "about": "These values are gathered from the members' own records, and the series may have further members that aren't given here. A pair of members is compared in the methods that have both. The methods disagree on it if two put it in opposite orders, each by more than any stated margin, and it's otherwise too close to tell if one is within that margin. Signs are counted likewise. A percentage is null where the mean size is within the margin. Agreement between methods doesn't show that they're right.", "quantities": [{"quantity": "the reaction's energy, in eV", "methods_and_checks": ["Plane-wave PAW DFT. rev-vdW-DF2 made the structures and vibrations, from starts that learned potentials proposed, and r²SCAN+rVV10, optB88-vdW and RPBE are single points on those structures. optB88-vdW is close kin to rev-vdW-DF2, so their agreement shows little, and RPBE has no dispersion, so it binds large fragments too weakly. A star marks what is adsorbed. Each fragment is alone in its cell on a clean face, where a film that grows is crowded and rough. Energies are electronic, with no zero-point energy unless they say so. Against 9 binding energies of H, O and small molecules on Ru, Rh and Ir, derived from measurements, the mean absolute error was 0.33 eV (29% of the mean size) in rev-vdW-DF2, 0.49 (43%) in r²SCAN+rVV10, 0.33 (29%) in optB88-vdW and 0.29 (25%) in RPBE. In rev-vdW-DF2, all of them were too strong. RPBE's error is mostly that of NH₃ and two alkanes, which it binds too weakly or not at all. In rev-vdW-DF2, 7 differences between them of over 0.2 eV (0.61 on average) were 25% off, and 100% had the right sign. So rev-vdW-DF2 missed our pass mark (0.2 eV and 25%, with differences under 50% off and 85% right in sign). Trends between faces are barely tested. No measured case had a halogen, a precursor or a large ligand, or was on Mo or a compound. In all 26 whole reactions that were checked against tabulated enthalpies (of metal halides, carbonyls and RuO₄), all four methods put the way from the gaseous precursor to the film too far uphill, by a mean 1.6 to 1.9 eV a molecule (47% to 57% of the mean size). Their spread doesn't show this error, and how it's shared among the steps is unknown."], "members": [{"member": "D0₂₃-ZrAl₃(110)", "note": "Zr(cyclo[CCHCHCHCH])(Cp)* has a ring that lies on the slab, and holds its Zr by only one carbon, so it's well on the way to splitting.", "rev-vdW-DF2": 0.19, "r²SCAN+rVV10": 0.25, "optB88-vdW": 0.14, "RPBE": -0.11}, {"member": "ZrSi₂(021)", "rev-vdW-DF2": 0.41, "r²SCAN+rVV10": 0.53, "optB88-vdW": 0.47, "RPBE": 0.42}], "agreement": {"margin": 0.05, "all methods but RPBE": {"on_each_member's_sign": {"agree": 2, "disagree": 0}, "on_each_pair's_order": {"agree": 1, "disagree": 0}}, "all methods": {"on_each_member's_sign": {"agree": 1, "disagree": 1}, "on_each_pair's_order": {"agree": 1, "disagree": 0}}, "r²SCAN+rVV10 against rev-vdW-DF2": {"on_each_member's_sign": {"agree": 2, "disagree": 0}, "on_each_pair's_order": {"agree": 1, "disagree": 0}, "mean_difference": 0.09, "mean_absolute_difference_as_percent_of_the_mean_size": 30.0, "mean_absolute_difference_in_changes_between_members_as_percent_of_their_mean_size": 27.3}, "optB88-vdW against rev-vdW-DF2": {"on_each_member's_sign": {"agree": 2, "disagree": 0}, "on_each_pair's_order": {"agree": 1, "disagree": 0}, "mean_difference": 0.005, "mean_absolute_difference_as_percent_of_the_mean_size": 18.3, "mean_absolute_difference_in_changes_between_members_as_percent_of_their_mean_size": 50.0}, "RPBE against rev-vdW-DF2": {"on_each_member's_sign": {"agree": 1, "disagree": 1}, "on_each_pair's_order": {"agree": 1, "disagree": 0}, "mean_difference": -0.145, "mean_absolute_difference_as_percent_of_the_mean_size": 51.7, "mean_absolute_difference_in_changes_between_members_as_percent_of_their_mean_size": 140.9}}}, {"quantity": "the barrier, as the rise from the reactants to the highest of them, the top and the products, in eV", "methods_and_checks": ["Plane-wave PAW DFT. rev-vdW-DF2 made the structures and vibrations, from starts that learned potentials proposed, and r²SCAN+rVV10, optB88-vdW and RPBE are single points on those structures. optB88-vdW is close kin to rev-vdW-DF2, so their agreement shows little, and RPBE has no dispersion, so it binds large fragments too weakly. A star marks what is adsorbed. Each fragment is alone in its cell on a clean face, where a film that grows is crowded and rough. Energies are electronic, with no zero-point energy unless they say so. Against 15 barriers of small molecules on Ru, Rh, Ir and NiAl, derived from measurements (three are those of functionals that match molecular beams, one of them RPBE), the mean absolute error was 0.41 eV (46% of the mean size) in rev-vdW-DF2, 0.50 (55%) in r²SCAN+rVV10, 0.35 (39%) in optB88-vdW and 0.16 (18%) in RPBE. On average rev-vdW-DF2 put the 7 from the gas 0.56 eV (77%) too low, the 5 splittings on the surface 0.29 eV (31%) too low and the 3 recombinations 0.28 eV (22%) too high. In rev-vdW-DF2, 29 differences between them of over 0.2 eV (0.87 on average) were 58% off, and 86% had the right sign. So rev-vdW-DF2 missed our pass mark (0.2 eV and 25%, with differences under 50% off and 85% right in sign). RPBE met it. Trends between faces are barely tested. No measured case had a halogen, a precursor or a large ligand, or was on Mo or a silicide. In all 26 whole reactions that were checked against tabulated enthalpies (of metal halides, carbonyls and RuO₄), all four methods put the way from the gaseous precursor to the film too far uphill, by a mean 1.6 to 1.9 eV a molecule (47% to 57% of the mean size). Their spread doesn't show this error, and how it's shared among the steps is unknown."], "members": [{"member": "D0₂₃-ZrAl₃(110)", "note": "Zr(cyclo[CCHCHCHCH])(Cp)* has a ring that lies on the slab, and holds its Zr by only one carbon, so it's well on the way to splitting.", "rev-vdW-DF2": 0.97, "r²SCAN+rVV10": 1.01, "optB88-vdW": 0.92, "RPBE": 0.78}, {"member": "ZrSi₂(021)", "rev-vdW-DF2": 1.82, "r²SCAN+rVV10": 1.96, "optB88-vdW": 1.82, "RPBE": 1.8}], "agreement": {"margin": 0.05, "all methods but RPBE": {"on_each_member's_sign": {"agree": 2, "disagree": 0}, "on_each_pair's_order": {"agree": 1, "disagree": 0}}, "all methods": {"on_each_member's_sign": {"agree": 2, "disagree": 0}, "on_each_pair's_order": {"agree": 1, "disagree": 0}}, "r²SCAN+rVV10 against rev-vdW-DF2": {"on_each_member's_sign": {"agree": 2, "disagree": 0}, "on_each_pair's_order": {"agree": 1, "disagree": 0}, "mean_difference": 0.09, "mean_absolute_difference_as_percent_of_the_mean_size": 6.5, "mean_absolute_difference_in_changes_between_members_as_percent_of_their_mean_size": 11.8}, "optB88-vdW against rev-vdW-DF2": {"on_each_member's_sign": {"agree": 2, "disagree": 0}, "on_each_pair's_order": {"agree": 1, "disagree": 0}, "mean_difference": -0.025, "mean_absolute_difference_as_percent_of_the_mean_size": 1.8, "mean_absolute_difference_in_changes_between_members_as_percent_of_their_mean_size": 5.9}, "RPBE against rev-vdW-DF2": {"on_each_member's_sign": {"agree": 2, "disagree": 0}, "on_each_pair's_order": {"agree": 1, "disagree": 0}, "mean_difference": -0.105, "mean_absolute_difference_as_percent_of_the_mean_size": 7.5, "mean_absolute_difference_in_changes_between_members_as_percent_of_their_mean_size": 20.0}}}]}